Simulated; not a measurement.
{"step": "MoCp(CO)2(NO)* + O* → Mo(CO)2(NO)* + cyclo[CH(O)CHCHCHCH]*", "covered_by": "O*, 8 in the cell, or 4.6 a nm²", "abbreviations": {"Cp": "cyclopentadienyl, C5H5"}, "face": "Mo(110)", "about": "Part of a network of reactions for the thermal atomic layer deposition of Mo on itself. The slab was cut from the crystal at rev-vdW-DF2's lattice (a = 3.149 Å), and is 6.7 Å thick, with its lowest 50% of atoms held. In rev-vdW-DF2's tests of this slab with Cl, CO and an adatom, a finer k-mesh than the energies' moved an energy of adsorption by up to 0.03 eV (1.5%), a wider cell (where the site was the same) by 0.02 eV (0.8%), and more held layers by 0.02 eV (0.9%), where the percentages are of those energies' mean size. ", "method": "Plane-wave PAW DFT in our DFT code. rev-vdW-DF2 made the structures and vibrations, from starts that learned potentials proposed, and r²SCAN+rVV10, optB88-vdW and RPBE are single points on those structures. optB88-vdW is close kin to rev-vdW-DF2, so their agreement shows little. RPBE has no dispersion, so it binds large fragments too weakly, to the slab and to each other. A star marks what is adsorbed. Energies are electronic, with no zero-point energy unless they say so. PET-MAD ran with D3 dispersion. The slab is Mo100, with its lowest 50 atoms held, in a cell of 1.75 nm² by 25 Å, with a dipole correction. Its k-mesh is 2×2 shifted for structures and 3×3 for energies, which are extrapolated from a Gaussian smearing of 0.2 eV. Each energy had a search for lower electronic states. rev-vdW-DF2's also tested for a magnet, and the other methods have spin only where it found one. In a bond or a structure the slab's atoms are marked (s) and the layer's (l), and z is from the slab's highest atom under the layer alone. Atoms count as bonded within 1.22 times the sum of their covalent radii plus 0.1 Å, and hollows of different stacking aren't told apart. Wavenumbers are with the slab held still, so by the reduced mass the stretch of a bond to one of its atoms is too low, by up to about half where that atom is much the lighter. The layer is held still too, so the stretch of a heavy atom's bond to one of its light atoms can be several times too low. The layer's copies are spectators, and whatever the equation names is added to them. Every structure has that same count, which stay whole on the slab but are arranged anew, and its energy is taken against the layer alone, as its own search arranged it, which needn't be the lowest way. What is added can squeeze the spectators into the rest of a small cell, which can cost more than on a wide face at this coverage. Only a metal atom that is added, bare or in a complex, may bond to spectators, and not if one of its ligands is their like. Any other bond to one counts as another species, and so as another step. Whether such a layer would form, or last at a process's temperature, isn't tested here. Each reactant and product is at its lowest found, in a cell of its own with the whole layer. But MoCp(CO)2(NO)* was sought by landing the free molecule, so a lower form may lie behind a barrier. A path may pass through such a form, and the values still count from the given one.", "the_layer_alone_in_rev-vdW-DF2": {"copies_by_their_bonds": {"O to 3 Mo": 8}}, "search": "The learned potential PET-MAD began 64 scans, tried tops in 32 further arrangements of the spectators, and refined the lowest. DFT tried 2 of its lowest paths, and a lower one may exist. Moves between sites, of the spectators too, are taken to be faster than the step.", "known_errors": ["Against 15 barriers of small molecules on Ru, Rh, Ir and NiAl, derived from measurements (three are those of functionals that match molecular beams, one of them RPBE), the mean absolute error was 0.41 eV (46% of the mean size) in rev-vdW-DF2, 0.50 (55%) in r²SCAN+rVV10, 0.35 (39%) in optB88-vdW and 0.16 (18%) in RPBE. On average rev-vdW-DF2 put the 7 from the gas 0.56 eV (77%) too low, the 5 splittings on the surface 0.29 eV (31%) too low and the 3 recombinations 0.28 eV (22%) too high. In rev-vdW-DF2, 29 differences between them of over 0.2 eV (0.87 on average) were 58% off, and 86% had the right sign. So rev-vdW-DF2 missed our pass mark (0.2 eV and 25%, with differences under 50% off and 85% right in sign). RPBE met it. Trends between faces are barely tested. No measured case had a halogen, a precursor or a large ligand, or was on Mo or a silicide.", "In all 26 whole reactions that were checked against tabulated enthalpies (of metal halides, carbonyls and RuO₄), all four methods put the way from the gaseous precursor to the film too far uphill, by a mean 1.6 to 1.9 eV a molecule (47% to 57% of the mean size). Their spread doesn't show this error, and how it's shared among the steps is unknown.", "That check is of clean faces. Among spectators only two values were checked, water's binding among O on Ru and CO's barrier to burning among O on Rh (with 0.44 of a layer, against the measured 0.5), and the mean absolute error was 0.18 eV (20% of the mean size) in rev-vdW-DF2, 0.33 (37%) in r²SCAN+rVV10, 0.18 (21%) in optB88-vdW and 0.27 (30%) in RPBE. These are too few for a pass.", "A lower arrangement may exist. A fragment that is no step's reactant has seldom had such a start.", "Of 161 random states and tops on covered faces, a search twice as long from another seed found one lower by over 0.1 eV for 29 (18%), by 1.12 eV at most, and only a higher one for 25. It found one for 1 of the 2 that had none.", "In 14 random cases with no spin in the narrower cells, VASP's r²SCAN+rVV10 gave the saddles' heights over their two ends within 0.008 eV of this program's on average (1.0% of their mean size), and 0.04 eV at worst."], "outcome": "On the lowest proposed path DFT couldn't converge this step's saddle, so the barrier is only an estimate, which may be too high or too low. The top is no stationary point: DFT relaxed it with its reacting coordinates held where PET-MAD's path was highest, and with springs on any other bond within the adsorbate that was about to part. ", "in_rev-vdW-DF2": {"apart": {"MoCp(CO)2(NO)*": "Mo to 3 Mo; C to 3 Mo (×2); O to 2 Mo (×2); O to 1 Mo; N to 3 Mo", "O*": "O to 3 Mo"}, "at_the_top": {"bonds_to_the_slab_Å": {"Mo1–Mo(s)": [2.67, 2.71, 2.98], "C12–Mo(s)": [2.23, 2.24, 2.28], "O13–Mo(s)": [2.15, 2.23], "C14–Mo(s)": [2.11, 2.29], "O15–Mo(s)": [2.18], "N16–Mo(s)": [2.11, 2.12, 2.37], "O17–Mo(s)": [2.03, 2.16], "O18–Mo(s)": [2.14, 2.21, 2.22]}, "own_bonds_Å": {"C2–C4": 1.52, "C4–C6": 1.35, "C6–C8": 1.47, "C2–C10": 1.51, "C8–C10": 1.35, "Mo1–C12": 1.97, "C12–O13": 1.36, "Mo1–C14": 2.08, "C14–O15": 1.29, "Mo1–N16": 1.97, "N16–O17": 1.62, "C2–O18": 1.47}, "bader_charge_e": -3.64, "bader_charges_e": {"Mo1": 1.05, "C2": 0.4, "C4": -0.07, "C6": -0.02, "C8": -0.0, "C10": -0.06, "C12": -0.28, "O13": -1.07, "C14": -0.02, "O15": -1.1, "N16": -0.92, "O17": -0.76, "O18": -1.1}, "work_function_eV": {"the_layer_alone": 5.01, "with_it": 4.46}, "wavenumbers_cm-1": "478i 26 54 67 102 116 122 157 184 198 230 242 263 273 282 327 354 361 372 406 410 417 422 455 514 550 583 588 610 682 705 783 817 842 907 924 929 999 1015 1053 1073 1092 1206 1230 1246 1269 1345 1490 1578 2898 3104 3113 3131 3136", "to_the_nearest_spectators_Å": ["O18–O(l) 2.74", "H11–O(l) 2.74", "O15–O(l) 3.74"]}}, "notes": ["Some of the clean face's values are from a cell of another width.", "The clean face's top is no saddle.", "Past the top further bonds part, to give MoN(CO)2* + cyclo[CH(O)CHCHCHCH]* + O*, so the path doesn't end at the equation's products."], "doubts": ["Some of these results are doubtful; see the notes after them."], "notes_on_the_results": {"doubts": ["In rev-vdW-DF2 2 of 4 starts of MoCp(CO)2(NO)* on the clean face didn't stay as they were. The lowest of those became MoCpN(CO)2* + O*, 3.82 eV below the given state, which may be short-lived.", "On PET-MAD 39 of 112 starts of MoCp(CO)2(NO)* on the clean face broke up, so it may split as it lands. Its state is only the lowest that stayed whole."]}, "run_times": ["a search for a fragment's layers with the learned potential PET-MAD (137 atoms): 3,365 s on 16 vCPUs (AMD EPYC).", "anneals by molecular dynamics, and relaxations with a learned potential, and not DFT (108 atoms): 168 s on one shared H100.", "relaxations with a learned potential, and not DFT (108 atoms): 2 s on one shared H100.", "rev-vdW-DF2 relaxation of a slab in our DFT code, 4 runs (108 atoms): 84 to 111 s each on 16 vCPUs (AMD EPYC).", "rev-vdW-DF2 single point on a slab in our DFT code, with a search for lower electronic states, 3 runs (108 atoms): 52 to 416 s each on 16 vCPUs (AMD EPYC).", "a search for a fragment's poses with the learned potential PET-MAD (117 atoms): 1,291 s on 16 vCPUs (AMD EPYC).", "a search for a step's saddles with the learned potential PET-MAD, 2 runs (118 to 126 atoms): 4,285 to 9,163 s each on 16 vCPUs (AMD EPYC, Intel Xeon).", "a search for a fragment's poses among spectators with the learned potential PET-MAD (125 atoms): 1,004 s on 16 vCPUs (AMD EPYC).", "rev-vdW-DF2 search for a saddle and its ends in our DFT code, with the learned potential PET-MAD choosing the steps (126 atoms): 8,752 s on 16 vCPUs (Intel Xeon).", "r²SCAN+rVV10 single point on a slab in our DFT code, with a search for lower electronic states, 2 runs (108 to 126 atoms): 346 to 404 s each on 16 vCPUs (AMD EPYC).", "optB88-vdW single point on a slab in our DFT code, with a search for lower electronic states, 2 runs (108 to 126 atoms): 77 to 148 s each on 16 vCPUs (AMD EPYC, Intel Xeon).", "RPBE single point on a slab in our DFT code, with a search for lower electronic states, 2 runs (108 to 126 atoms): 122 to 145 s each on 16 vCPUs (AMD EPYC).", "a run of our DFT code that needed more memory (126 atoms): 313 s on 16 vCPUs (Intel Xeon).", "rev-vdW-DF2 single point on a slab in our DFT code, with a search for lower electronic states (126 atoms): 342 s on 32 vCPUs (AMD EPYC).", "rev-vdW-DF2 force constants of an adsorbate by finite differences in our DFT code, 3 runs (126 atoms): 1,886 to 2,340 s each on 16 vCPUs (AMD EPYC, Intel Xeon)."]}